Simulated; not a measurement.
{"formula": "YZnGe", "space_group": "P6_3/mmc", "property": "Bader charges", "method": {"name": "r²SCAN, with Bader's analysis of the density", "program": "our DFT code", "known_error": "In our tests on over 100 crystals, our DFT code's and VASP's mean charges of an element differed by 0.01 e in the median, and by about 0.3 e at most, in perchlorates, where our DFT code's match a calculation with all the electrons."}, "notes": ["Sites are numbered by element in the order of the structure's list, and are given only where an element's atoms differ by 0.05 e or more.", "A Bader charge is not an oxidation state: in a salt it's usually smaller, and in an alloy it also counts how the atoms share the space.", "Our own script averages the atoms' charges, and gives any maximum of the density on a bond between two like atoms of a non-metal or metalloid to those atoms.", "Electrons between the atoms, as in an electride, count as an atom's unless the density has a maximum there."], "caution": "The crystal's structure or ground state is in some doubt; see the notes after the results.", "structure": {"cell": {"a": 4.189, "c": 15.889}, "sites": [["Y", "2a", 0, 0, 0], ["Y", "2b", 0, 0, 0.25], ["Zn", "4f", "1/3", "2/3", 0.1464], ["Ge", "4f", "1/3", "2/3", 0.6146]], "relaxed_in": "r²SCAN", "starting_structure": "a calculated one from the Materials Project"}, "values": {"mean_charges_e": {"Y": 1.67, "Zn": -0.36, "Ge": -1.31}, "charges_of_unlike_sites_e": {"Y1": 1.7, "Y2": 1.63}, "mean_basin_volumes_Å3": {"Y": 16.2, "Zn": 17.7, "Ge": 26.4}}, "ground_state": {"method": "r²SCAN", "program": "our DFT code", "energy_above_hull_meV_per_atom": 0, "magnetic_order": "none"}, "notes_on_the_results": {"notes": ["The remaining notes are on the crystal's structure and ground state.", "Learned potentials relaxed some other structures of this formula and put them higher, and DFT didn't calculate them, so one may still be lower."]}, "run_times": {"this_property": ["Our DFT code, r²SCAN single point with Bader charges (12 atoms, 576 k-points): 30 s on 4 vCPUs (AMD EPYC)."]}}